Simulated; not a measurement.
{"formula": "Na3LiRu2O6", "space_group": "C2/m", "property": "effective masses", "method": {"name": "r²SCAN without spin–orbit coupling or phonons, as the bare bands' conductivity masses, averaged over each edge's carriers at 300 K", "program": "The DFT code and BoltzTraP2 26.3.1"}, "notes": ["A carrier's mass is the harmonic mean over directions.", "The distance to the next band is the least at one k-point, among the states within 0.1 eV of the edge.", "The masses are averaged over magnetic domains.", "The moments are held in their order, which a real crystal may have lost at 300 K. Another order, even of nearly the same energy, can halve or double a heavy mass.", "Values are capped at 50 mₑ. A heavier mass is only rough, and the interpolation's noise can make it far too light.", "The remaining notes are on the crystal's structure and ground state.", "r²SCAN can choose the wrong magnetic order, or give one to a crystal that really has none."], "caution": "Some of these results are doubtful; see the notes after them.", "structure": {"cell": {"a": 5.339, "b": 9.101, "c": 5.534, "beta": 108.8}, "sites": [["Na", "2a", 0, 0, 0], ["Na", "4g", 0, 0.3403, 0], ["Li", "2d", 0, 0.5, 0.5], ["Ru", "4h", 0, 0.1683, 0.5], ["O", "4i", 0.215, 0, 0.7034], ["O", "8j", 0.2416, 0.3223, 0.7045]], "relaxed_in": "r²SCAN", "starting_structure": "a calculated one from the Open Quantum Materials Database"}, "values": {"electron_mass_mₑ": 13, "electron_masses_by_direction_mₑ": {"along b": 9.4, "at 12° from the normal to the ab plane": 11, "at 12° from a": 32}, "electron_density_of_states_mass_mₑ": 13, "effective_density_of_conduction_states_at_300_K_per_cm3": 1.2e+21, "distance_to_the_next_conduction_band_of_its_spin_eV": 0.03, "hole_mass_mₑ": 20, "hole_masses_by_direction_mₑ": {"along b": 10, "at 5° from a": 26, "at 5° from the normal to the ab plane": "over 50"}, "hole_density_of_states_mass_mₑ": 19, "effective_density_of_valence_states_at_300_K_per_cm3": 2e+21, "distance_to_the_next_valence_band_of_its_spin_eV": 0.08}, "ground_state": {"method": "r²SCAN", "program": "dft", "energy_above_hull_meV_per_atom": 0, "magnetic_order": "antiferromagnetic"}, "notes_on_the_results": {"notes": ["Holes: 10.3 mₑ along b, 26.1 at 5° from a and 67 at 5° from the normal to the ab plane, with a harmonic mean of 20.0. Their density-of-states mass, with all bands and valleys, is 18.8 mₑ. At the edge's own wavevector, the next band of its spin lies 0.34 eV lower. Among the states within 0.1 eV of the edge, that vertical distance falls to about 0.08 eV.", "The gap of these bands, 0.65 eV, is well under HSE06's, 2.11, so their edges may be other states than the real ones, or have other shapes.", "The magnetic cell is twice as large as the crystal's primitive cell. That folds the bands, so the next band can be the same one, brought from another wavevector.", "The remaining notes are on the crystal's structure and ground state.", "In its magnetic order, a distortion strains the crystal by up to 1.4% and shifts atoms by up to 0.04 Å, which is averaged out in the structure that is given.", "Without a U, the gap in r²SCAN of a compound with moments on an open d shell can be several times too narrow.", "The ground state leaves out spin–orbit coupling, which is strong on Ru, and can change or remove the moments, and with them the order and any gap."], "on_the_method": {"known_error": "We have no test on magnets or on bands as narrow as its electrons' and holes', whose masses depend strongly on the functional, and whose real carriers often hop as small polarons."}}, "run_times": {"this_property": ["r²SCAN single point with band energies, 6 runs (24 atoms, 144 k-points, spin-polarised): from 13 s (bands at 7 k-points) to 2.1 min (bands at 320 k-points) on 16 vCPUs, summing to 6.0 min.", "BoltzTraP2, band interpolation and Boltzmann transport (24 atoms, 12 bands, 391 irreducible k-points): 9 s on 4 vCPUs (AMD EPYC).", "Together these used 96 vCPU-minutes."]}}